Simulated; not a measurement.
{"film": "amorphous In–Ga oxide (In:Ga = 1:2)", "defect": "one added H", "method": "Plane-wave PAW DFT in VASP 6.6.1, with the potentials In_d, Ga_d_GW, Zn, O and H, at 450 eV, in a periodic amorphous cell of about 72 metal atoms, made self-consistent at the one k-point (¼, ¼, ¼). Each run begins with a rough one in PBEsol, which in a charged cell gives a BRMIX warning, as it starts from neutral atoms. Every run is a single point at a structure that r²SCAN relaxed in our DFT code, in a cell that a learned potential had quenched. A defect's structure is a minimum from a search about one site. It needn't be the lowest there, nor its charge the stable one. The cell has one defect for about 100 O, and a uniform background cancels any charge. Its O are matched to the perfect film's by the least movement, which also names any vacant site, and a distance from the defect is from the nearest of that site and its H. r²SCAN and LAK are meta-GGAs, and HSE06 is a screened hybrid. A shift is a core electron's binding energy, as XPS sees it, less its element's mean in the perfect cell. An initial-state shift has no hole, and is that of the depth of r²SCAN's 1s level, for the metals too. A shift with the hole comes from the cost in total energy of taking an electron from one atom's O 1s, In 3d, Ga 2p or Zn 2p shell and out of the cell, while the valence electrons relax, without spin, and the atoms and the other core electrons are held. That cost less the 1s level's depth is set against its mean over eight O, or two atoms of that metal, drawn at random from the perfect cell, and the difference is added to the initial-state shift. A defect's cell is aligned with the perfect one on the levels of the half of the atoms that lie furthest from the defect. The atoms described are any hydroxyl's O, the nearest metal to any H on metal and, where electrons are trapped, the nearby metal or pair of metals whose spheres gain most s electrons in r²SCAN. Beside an H, those must also match the metals that hold the electrons in our DFT code. If that leaves no O or no metal, the most changed one is added, which is that within 4 Å whose 1s level the defect moves most, up or down. In, Ga and Zn count as bonded to O within 2.65, 2.35 and 2.5 Å, and to H within 2.45, 2.2 and 2.25, and H to O within 1.3.", "film's_making": "The film is modelled by 8 cubic, periodic and stoichiometric cells of 180 atoms, with no surface and no hydrogen of their own. A learned potential cooled each from a melt, at 10 K/ps from 1,900 to 700 K, at no pressure. r²SCAN relaxed the cells to zero pressure, though a cube keeps a shear stress of about 1 GPa, and aged them: it put a vacancy (neutral, and +2) or a proton at each O, or a hydride beside each metal atom, relaxed, undid that and relaxed again, and kept any form that was over 0.04 eV lower with no O–O or metal–metal bond. A wider search can still find lower ones. A sputtered or ALD film isn't made so, and its structure may differ.", "known_errors": "An initial-state shift can have the wrong sign beside a defect: in our first 450 or so defects, r²SCAN's hole added 0.4 to 1.0 eV at a hydroxyl, and took 0.3 to 1.0 eV from a metal with trapped electrons, 0.2 ± 0.1 from a hydride's metal and 0.1 ± 0.2 from an O beside a vacancy. Beside a charged defect that was alone, with no free carriers, the shifts would be roughly 0.2 eV higher for each positive charge and lower for each negative one, which can be 100% of them, and that isn't added. The few drawn atoms leave the zero of the shifts with a hole unsure by about 0.04 eV, or 8% of a shift of 0.5 eV. In five defects' cells, a cutoff of 600 eV or four k-points moved r²SCAN's shifts by at most 0.01 eV, or 2% of their mean size. Between gases, such shifts were within about 5% of those of PySCF with all electrons, though each metal had only two or three gases. No larger cell was tried, and no second code has repeated a film.", "lab_check": "Against hydroxyls' measured O 1s shifts in eight crystalline hydroxides and oxyhydroxides, r²SCAN's were 14% (0.16 eV) off on average, mostly too small, which passes our bar of 25%. LAK's and HSE06's were 12% off. In amorphous InGaZnO₄, ZnGa₂O₄ and ZnAl₂O₄, seven separations of O 1s from a metal's line, less the same in that metal's own oxide, were 92% (0.23 eV) off in r²SCAN, which misses that bar, though the sources themselves scatter by 0.1 to 0.3 eV. The shifts of metal–metal bonds in GaSe and InSe had the right sign and were 33% too small, but are too few for a test. No shift at a vacancy or a hydride was checked.", "series": "XPS shifts: added H atoms in amorphous In–Ga oxide (In:Ga = 1:2)", "cell": {"name": "cell 4, site 93", "atoms_with_no_defect": "In24 Ga48 O108", "side_Å": 13.1, "film's_density_g/cm³": 5.82}, "charge": "−1", "hydrogen_is": "a hydroxyl", "atoms_within_4_Å_of_the_defect_or_described_below,_by_their_numbers_in_this_cell,_xyz_in_Å": "H 180: 0.00 0.00 0.00; O 146: 0.93 0.19 -0.21; O 170: -1.54 0.10 1.21; Ga 67: 1.66 -0.84 -1.63; Ga 43: 1.91 1.53 0.80; O 114: 0.56 -2.36 1.01; In 6: -0.97 2.23 1.48; O 135: 0.60 2.84 0.16; In 7: -0.71 -1.45 2.52; In 4: -0.68 -1.37 -2.64; O 110: -2.61 -0.83 -1.40; O 93: 0.94 1.63 2.47; Ga 59: -3.08 -0.48 0.37; Ga 35: 2.35 -1.70 1.26; O 142: 2.79 0.04 1.71; O 130: 2.98 -1.75 -0.58; O 151: 0.27 2.33 -2.74; O 156: 3.11 1.89 -0.52; O 154: 2.62 0.24 -2.84; O 76: 1.13 -1.32 3.47", "about_this_form": ["A wider search in r²SCAN has since found a lower form at this site and charge.", "Its H is bonded as at charge +1, and metals nearby trap the two further electrons. Except in Ga-rich films with no In, such forms nearly always lie over their site's form at +1 in HSE06, even with the Fermi level at the conduction edge.", "The film doesn't go back once this defect is undone, so its changes include a lasting rearrangement."], "atoms": [{"line": "O 1s of atom 146", "is": "a hydroxyl's O", "neighbours_(and_how_many_O_each_metal_has)": "Ga at 1.90 Å (3 O), Ga at 1.94 Å (5 O); H at 0.973 Å", "from_the_defect_Å": 0.97, "in_the_perfect_film": "Ga at 1.77 Å (4 O), In at 2.01 Å (5 O)", "moved_from_there_Å": 1.23, "initial-state_shift_in_r²SCAN_eV": 0.46, "of_which_the_change_from_the_perfect_film_eV": 1.42, "shift_with_the_hole_eV": {"r²SCAN": 1.18, "LAK": 1.26, "HSE06": 1.16}}, {"line": "In 3d of atom 4", "is": "a metal with a share of the trapped electrons", "neighbours": "O at 2.06, 2.12, 2.36 and 2.36 Å; nearest metal Ga at 2.60 Å", "from_the_defect_Å": 3.05, "in_the_perfect_film": "O at 2.01, 2.10, 2.11, 2.25 and 2.26 Å; nearest metal Ga at 3.27 Å", "moved_from_there_Å": 0.17, "s_electrons_gained_in_r²SCAN": 0.15, "initial-state_shift_in_r²SCAN_eV": 0.15, "of_which_the_change_from_the_perfect_film_eV": 0.36, "shift_with_the_hole_eV": {"r²SCAN": -0.27, "LAK": -0.29, "HSE06": -0.3}}, {"line": "Ga 2p of atom 67", "is": "a metal with a share of the trapped electrons", "neighbours": "O at 1.88, 1.90 and 1.92 Å; nearest metal In at 2.60 Å", "from_the_defect_Å": 2.47, "in_the_perfect_film": "O at 1.77, 1.84, 1.88 and 1.94 Å; nearest metal Ga at 2.86 Å", "moved_from_there_Å": 0.96, "s_electrons_gained_in_r²SCAN": 0.07, "initial-state_shift_in_r²SCAN_eV": 0.45, "of_which_the_change_from_the_perfect_film_eV": 0.51, "shift_with_the_hole_eV": {"r²SCAN": -0.01, "LAK": -0.04, "HSE06": 0.01}}], "other_atoms_within_4_Å": {"columns": "the atom (and its neighbours), its distance from the defect in Å, its initial-state shift in r²SCAN, and the change in that from the perfect film, in eV", "rows": ["O 170 (In2Ga) 1.96 0.44 0.26", "Ga 43 (5 O) 2.57 -0.39 -0.27", "O 114 (InGa2) 2.63 0.27 0.00", "In 6 (6 O, was 5 O) 2.85 0.27 0.05", "O 135 (InGa2) 2.91 -0.34 -0.24", "In 7 (5 O) 2.99 -0.12 0.19", "O 110 (In2Ga2) 3.08 -0.14 0.21", "O 93 (InGa3) 3.11 0.04 0.10", "Ga 59 (4 O) 3.14 0.09 0.25", "Ga 35 (4 O) 3.16 -0.15 0.03", "O 142 (Ga3) 3.27 -0.60 -0.18", "O 130 (Ga3) 3.50 0.57 -0.22", "O 151 (In2Ga) 3.61 -0.14 -0.09", "O 156 (In2Ga, was In2Ga2) 3.68 -0.56 -0.91", "O 154 (InGa2) 3.87 0.30 0.08", "O 76 (InGa2) 3.89 -0.21 0.13"]}, "initial-state_shifts_in_r²SCAN_of_the_cell's_107_O_other_than_a_hydroxyl's": {"mean_change_from_the_perfect_film_of_the_11_within_4_Å_eV": -0.08, "greatest_eV": {"here": 0.9, "at_the_same_sites_in_the_perfect_film": 0.87}, "number_over_+0.8_eV": {"here": 2, "at_the_same_sites_in_the_perfect_film": 2}}, "rough_addition_to_the_shifts_beside_the_defect_if_it_were_alone,_with_no_background_or_free_carriers,_as_a_point_charge_in_the_film's_calculated_static_permittivity_eV": -0.2, "mean_seconds_for_one_hole_on_16_vCPUs,_with_the_last_two_starting_from_r²SCAN's_orbitals": {"the start in PBEsol": 368, "r²SCAN": 562, "LAK": 749, "HSE06": 3085}, "run_times": ["r²SCAN ground state, with core levels and field gradients, in VASP, 2 runs (180 to 181 atoms): 738 to 912 s each on 16 vCPUs (AMD EPYC, Intel Xeon).", "single points with a core hole in r²SCAN, then LAK, then HSE06, in VASP, 3 runs (181 atoms): 4,276 to 5,641 s each on 16 vCPUs (AMD EPYC, Intel Xeon).", "LAK ground state, with core levels and field gradients, in VASP (181 atoms): 893 s on 16 vCPUs (Intel Xeon).", "HSE06 ground state, with core levels and field gradients, in VASP (181 atoms): 3,388 s on 16 vCPUs (AMD EPYC)."]}